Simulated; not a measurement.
{"film": "amorphous In–W–Zn oxide (In:W:Zn = 3:1:2)", "defect": "an oxygen vacancy", "series": "Oxygen vacancies in amorphous In–W–Zn oxide (In:W:Zn = 3:1:2), from site to site", "method": "Plane-wave PAW DFT in our DFT code, at the one k-point (¼, ¼, ¼) and at the film's own fixed lattice. r²SCAN found the structures, with the middle of a smooth cutoff at 330 eV in the searches and then at 540 eV. HSE06, DD-PBE0 and HISS are single points at those structures, at 510 eV. DD-PBE0 has 1/ε∞ = 0.254 of exact exchange, by the film's calculated ε∞, and HISS is a double range-separated hybrid. An even number of electrons was relaxed without spin, and then tested for a lower magnetic state in r²SCAN, but in the hybrids' single points only at saddles with a narrow gap, and where W has about a fifth or more of r²SCAN's highest filled level. \"HSE06, relaxed\" is no single point, but has each structure converged again in HSE06. At each charge DFT relaxed starting structures about the site, and for a full shell that stayed there a learned potential proposed more. The lowest form at the site was taken, which needn't be the lowest in the cell. Where hops were searched, it then settled, step by step, into any lower minimum that it reaches with its electrons kept, either over less than 0.2 eV or, if that minimum is no hop away, by a way no higher than its lowest hop. Values are for the settled form unless they say otherwise. No search was made for single electrons on one or two W ions, which r²SCAN may not hold. A vacancy lies at that O site of the perfect film which is left over when all O are matched to those by the least movement, so it can move while trapped electrons stay on some of the same metals. An ionised one often settles at another site, and its main level then includes that move. Annealing, which wasn't done, would let an ionised one find lower sites and the glass close up further about it, and so raise its levels. Where no other start held two electrons, some moved metals or an O by 1 to 3 Å to make room for them, and how fast such a form arises is unknown. A formation energy has the Fermi level at the conduction edge, counts O from ½O₂ and H from ½H₂ at rest, and has Kumagai and Oba's correction for a charge's images. A level (q/q′) is the Fermi level at which those charges tie. Levels are counted from the same method's conduction edge in the perfect cell, with its atoms at rest, so a negative one is in the gap and a positive one in the band. That edge is at Γ, from a 2×2×2 mesh. Electrons that spread over more than a quarter of the atoms are the band's, and give no value. Atoms' shares and charges, lengths and harmonic wavenumbers are r²SCAN's. A free energy adds the ideal gas and three modes for each atom that comes or goes, and no other change in the film's vibrations or edges. To see whether the glass itself had relaxed, each full shell's form was undone, with any missing O put back in the best of up to 25 holes. A form one hop away wasn't, and may include such a gain. It's the end of one of the lowest few hops, and others may end lower. A metal counts as bonded to O and to H within 2.65 and 2.45 Å for In, 2.55 and 2.25 Å for W and 2.5 and 2.25 Å for Zn. A bond to O is broken or made if it passes that by 0.15 Å on both sides. Coordinates are in Å from the O, the vacant site, the H or the middle of two H.", "film's_making": "The film is modelled by 6 cubic and periodic cells of 155 atoms, with no surface and no hydrogen of their own. They're fully oxidised (In at +3, W at +6, Zn at +2), so no cation dopes them, and they have no carriers. A learned potential cooled each from a melt, at 30 K/ps from 1,900 to 700 K, at no pressure. Its cations began mixed at random, and cells so small can't show whether they would separate. r²SCAN relaxed the cells to zero pressure, though a cube keeps a shear stress, mostly of 1 to 2 GPa, and aged them: it put a vacancy (neutral, and +2) or a proton at each O, or a hydride beside each metal atom, relaxed, undid that and relaxed again, and kept forms that were over 0.04 eV lower with no O–O or metal–metal bond. A wider search can still find lower ones. A sputtered or ALD film isn't made so, and its structure may differ.", "known_errors": "A random sample of defects was repeated, across some tens of amorphous oxides of In or Sn with various other cations. At the same structures, 34 r²SCAN levels differed in VASP by 0.03 eV, and 70 formation energies by 0.05 (root mean squares; 2 and 4% of the gap). From each method's conduction edge, 136 levels lay on average 0.53 eV higher in r²SCAN than in the RPA with G₀W₀'s edge, and 0.38 higher in HSE06 (20 and 14% of G₀W₀'s gap). DD-PBE0's and HISS's differed from the RPA's by 2 and 4% of it (root mean squares), though their gaps are 19 and 23% wider. None of those was a one-electron level, or that of a hydroxyl's own search. The following tests are of the same methods in amorphous In–Ga–Zn oxides, and not in this film. At 34 sites r²SCAN's search was repeated with twice the effort and another seed. Of their 60 forms, 49 kept their energy within 0.05 eV. Seven came out lower, by up to 0.4 eV (about 30% of r²SCAN's gap), and four higher, by up to 0.75. Forms in five compositions were relaxed again in cells eight times as large, in r²SCAN at the lower cutoff and with no new search. Some bare vacancies then gave their electrons to the band, and fell by 0.4 to 1.5 eV (30% of r²SCAN's gap or more), so the small cell can hold forms that a film wouldn't. They were all three neutral ones whose filled level lay within 0.3 eV of the conduction edge, three of 13 from there to 0.7, and seven of nine at +1 within 0.6, but none of 13 deeper forms. With electrons kept at the defect, 39 levels moved by 0.05 eV (root mean square; 4% of that gap), and 81 formation energies by 0.06, but 20 others, in which more than five atoms move over 0.5 Å, by 0.18 (15%). Where the ionised vacancy barely stays at its site, how far it settles depends on the search. ", "lab_check": "Nothing that this method gives for defects in this film has been checked against measurements. Against six measured amorphous oxides with Sn or Mg, HSE06's gaps were on average 31% too narrow, and HISS's and DD-PBE0's 12 and 15% off (root mean squares). What follows is of the same method in oxides of In, Ga and Zn alone. We found no measured thermodynamic level or formation energy of this defect in an amorphous film, so those and their trends with composition are unchecked. In crystalline ZnO, each method makes the vacancy deep, with no stable +1 charge, as is observed. Its filled level's depth there was 32% (1.0 eV) less than its absorption peak's energy in HSE06, which misses our bar of 0.8 eV, and 9 to 11% less in DD-PBE0 and HISS. With no bar set, 53 neutral vacancies' filled levels in amorphous InGaZnO₄ were compared with the mean optical depths of states in two sorts of transistor, which were put down to vacancies only by comparison with DFT. On average HSE06's were 17 and 31% too shallow, DD-PBE0's 36 and 13% too deep, and HISS's within 15%. HSE06's gap of amorphous InGaZnO₄ is 21% under measured ones, and DD-PBE0's and HISS's are 8 to 9% over.", "cell": {"atoms": "In30 W10 Zn20 O95", "side_Å": 12.56, "film's_density_g/cm³": 6.67}, "site": "cell 5, site 116 (In2Zn2), an O that was chosen at random, apart from its cell's others, but its defect then led to a lower form of the cell, in which it needn't be a typical one", "that_O_in_the_perfect_film": {"its_metals_(and_how_many_O_each_has)": "Zn at 1.98 Å (4 O), Zn at 1.98 Å (4 O), In at 2.20 Å (5 O), In at 2.25 Å (5 O)", "Bader_charge_e": -1.28, "electron's_potential_energy_over_the_mean_at_O_eV": -0.03, "atoms_within_3.5_Å_xyz": "O 0.00 0.00 0.00; Zn -0.78 1.42 1.13; Zn -0.60 0.29 -1.87; In 0.05 -2.16 0.39; In 2.07 0.81 0.35; O 0.77 2.61 0.47; O 0.28 -2.28 -1.76; O 0.49 -1.68 2.37; O 2.63 0.88 -1.64; O -0.22 1.23 2.99; O -0.39 2.23 -2.32; O 2.87 -0.79 1.37; O 0.89 -0.13 -3.19; O -2.29 -0.65 -2.31; O -2.75 1.47 1.38"}, "cell's_gap_eV": {"r²SCAN": 2.03, "HSE06": 3.1, "DD-PBE0": 3.85, "HISS": 4.0, "HSE06, relaxed": 3.17}, "calculated_static_permittivity_in_the_correction": 18.7, "charges": [{"charge": "+2", "starting_structures": "29, of which 9 went to another place or bonding", "film's_change": {"furthest_move": "Zn by 1.62 Å", "move_over_0.5_Å": "3 Zn, 13 O and 4 In", "bonds_broken": "8 In–O, 1 W–O and 5 Zn–O", "bonds_made": "5 In–O, 1 W–O and 9 Zn–O"}, "atoms_within_3.5_Å_xyz": "O 0.11 -1.50 -1.32; Zn -0.63 0.26 -2.02; In 0.23 -2.32 0.60; O 2.03 0.59 -1.50; Zn -0.74 2.43 1.27; O 2.38 -1.12 1.29; O 0.77 2.85 0.18; In 2.93 0.57 0.29; O -0.41 1.32 2.82; O 0.33 -1.88 2.59; O -0.48 2.14 -2.41; O -2.43 -0.59 -2.27; O 0.75 -0.20 -3.41", "formation_energy_eV": {"r²SCAN": 3.89, "HSE06": 3.89, "DD-PBE0": 4.57, "HISS": 4.58, "HSE06, relaxed": 3.93}, "of_which_the_images'_correction_in_r²SCAN_eV": 0.15, "a_lower_form_one_hop_away": {"hop": "the vacancy moves", "barrier_in_r²SCAN_eV": 0.4, "formation_energy_eV": {"r²SCAN": 2.91, "HSE06": 3.03, "DD-PBE0": 3.73, "HISS": 4.1, "HSE06, relaxed": 3.08}}}, {"charge": "+1", "starting_structures": "6, of which 1 gave electrons to the conduction band", "trapped_electrons": {"of_the_highest_filled_level": "Zn with 3 O has 21% (and gains 0.27 e), Zn with 4 O has 13% (and gains 0.13 e), In with 5 O has 10% (and gains 0.16 e)", "closest_of_those_metals": "Zn–Zn at 3.31 Å, against 3.22 in the perfect film"}, "film's_change": {"furthest_move": "Zn by 1.67 Å", "move_over_0.5_Å": "2 Zn, 2 O and 3 In", "bonds_broken": "2 In–O and 3 Zn–O", "bonds_made": "3 In–O and 3 Zn–O"}, "trapped_electrons'_Kohn–Sham_level_eV": {"r²SCAN": -0.61, "HSE06": -0.99, "DD-PBE0": -1.68, "HISS": -1.36, "HSE06, relaxed": -1.07}, "formation_energy_eV": {"r²SCAN": 4.78, "HSE06": 4.74, "DD-PBE0": 5.11, "HISS": 5.36, "HSE06, relaxed": 4.75}, "of_which_the_images'_correction_in_r²SCAN_eV": 0.06}, {"charge": "0", "starting_structures": "36, of which 1 trapped their charge elsewhere in the film", "trapped_electrons": {"of_the_highest_filled_level": "Zn with 2 O has 23% (and gains 0.70 e), Zn with 3 O has 13% (and gains 0.31 e), In with 4 O has 7% (and gains 0.24 e)", "closest_of_those_metals": "Zn–Zn at 2.64 Å, against 3.22 in the perfect film"}, "film's_change": {"furthest_move": "Zn by 0.90 Å", "move_over_0.5_Å": "3 Zn, 1 In and 3 O", "bonds_broken": "1 W–O and 3 Zn–O", "bonds_made": "2 In–O and 2 Zn–O"}, "atoms_within_3.5_Å_xyz": "Zn -0.13 0.87 0.80; Zn -0.60 0.24 -1.72; In 0.04 -2.06 0.35; O 1.09 2.40 0.30; O 0.29 -2.29 -1.77; O 0.39 -1.66 2.37; O 2.56 -0.83 1.27; O -0.16 1.27 2.74; In 2.90 0.83 0.15; O -0.42 2.16 -2.33; O 0.88 -0.13 -3.17; O -2.20 -0.73 -2.44; O 2.79 0.96 -1.88", "trapped_electrons'_Kohn–Sham_level_eV": {"r²SCAN": -1.59, "HSE06": -2.21, "DD-PBE0": -2.93, "HISS": -2.74, "HSE06, relaxed": -2.17}, "formation_energy_eV": {"r²SCAN": 3.99, "HSE06": 3.71, "DD-PBE0": 3.73, "HISS": 4.07, "HSE06, relaxed": 3.72}, "a_lower_form_one_hop_away": {"hop": "the vacancy moves", "barrier_in_r²SCAN_eV": 0.81, "formation_energy_eV": {"r²SCAN": 3.43, "HSE06": 3.12, "DD-PBE0": 3.14, "HISS": 3.51}}}], "level_(+2/0)_from_the_conduction_edge_eV": {"r²SCAN": 0.05, "HSE06": -0.09, "DD-PBE0": -0.42, "HISS": -0.25, "HSE06, relaxed": -0.11}, "that_level_with_the_lower_forms_one_hop_away_eV": {"r²SCAN": 0.26, "HSE06": 0.04, "DD-PBE0": -0.29, "HISS": -0.3}, "stable_charge_at_the_conduction_edge,_before_any_hop": {"r²SCAN": "+2", "HSE06": "0", "DD-PBE0": "0", "HISS": "0", "HSE06, relaxed": "0"}, "those_methods_agree_on_it": false, "levels_with_every_charge_at_the_chosen_site_eV": {"(+2/+1)": {"r²SCAN": 0.88, "HSE06": 0.85, "DD-PBE0": 0.53, "HISS": 0.78, "HSE06, relaxed": 0.81}, "(+1/0)": {"r²SCAN": -0.79, "HSE06": -1.02, "DD-PBE0": -1.38, "HISS": -1.29, "HSE06, relaxed": -1.03}}, "correlation_energy_U_there,_the_second_electron's_level_less_the_first's_eV": {"r²SCAN": -1.67, "HSE06": -1.87, "DD-PBE0": -1.92, "HISS": -2.06, "HSE06, relaxed": -1.85}, "notes": ["Adding this defect and undoing it lowered the cell by 0.24 eV in r²SCAN, so the search began again from the lower cell, in which the chosen O may have moved, and all values are counted from that.", "In HSE06, the other charge is the stable one after that hop."], "note_on_the_runs": "A run of rough relaxations has up to four, with the time of all and the steps of the longest.", "run_times": ["rough r²SCAN relaxations of a search, in our DFT code, 84 runs (154 to 155 atoms): 52 to 2,743 s each on 4 vCPUs (AMD EPYC, Intel Xeon).", "relaxations with a learned potential, and not DFT, 4 runs (154 atoms): 4 to 10 s each on one shared H100.", "r²SCAN relaxation and single point, in our DFT code, 8 runs (154 to 155 atoms): 208 to 571 s each on 8 vCPUs (AMD EPYC, Intel Xeon).", "single points in HSE06, DD-PBE0, HISS, with the search for lower states, in our DFT code, 4 runs (154 to 155 atoms): 49 to 140 s each on one H100.", "HSE06 relaxation and single point, in our DFT code, 4 runs (154 to 155 atoms): 22 to 64 s each on one H100.", "the molecule O₂ in each method, in our DFT code (2 atoms): 59 s on one H200.", "r²SCAN force constants by finite differences, in our DFT code (155 atoms): 180 s on 8 vCPUs (AMD EPYC).", "single points in r²SCAN, HSE06, DD-PBE0, HISS, with the search for lower states, in our DFT code (155 atoms): 113 s on one H100.", "single points in HSE06, with the search for lower states, in our DFT code (155 atoms): 44 s on one H100."]}